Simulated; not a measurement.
{"film": "amorphous InGaZnO₄", "defect": "an oxygen vacancy", "method": "Plane-wave PAW DFT in VASP 6.6.1, with the potentials In_d, Ga_d_GW, Zn, O and H, at 450 eV, in a periodic amorphous cell of about 72 metal atoms, made self-consistent at the one k-point (¼, ¼, ¼). Each run begins with a rough one in PBEsol, which in a charged cell gives a BRMIX warning, as it starts from neutral atoms. Every run is a single point at a structure that r²SCAN relaxed in our DFT code, in a cell that a learned potential had quenched. A defect's structure is a minimum from a search about one site. It needn't be the lowest there, nor its charge the stable one. The cell has one defect for about 100 O, and a uniform background cancels any charge. Its O are matched to the perfect film's by the least movement, which also names any vacant site, and a distance from the defect is from the nearest of that site and its H. r²SCAN and LAK are meta-GGAs, and HSE06 is a screened hybrid. A shift is a core electron's binding energy, as XPS sees it, less its element's mean in the perfect cell. An initial-state shift has no hole, and is that of the depth of r²SCAN's 1s level, for the metals too. A shift with the hole comes from the cost in total energy of taking an electron from one atom's O 1s, In 3d, Ga 2p or Zn 2p shell and out of the cell, while the valence electrons relax, without spin, and the atoms and the other core electrons are held. That cost less the 1s level's depth is set against its mean over eight O, or two atoms of that metal, drawn at random from the perfect cell, and the difference is added to the initial-state shift. A defect's cell is aligned with the perfect one on the levels of the half of the atoms that lie furthest from the defect. The atoms described are any hydroxyl's O, the nearest metal to any H on metal and, where electrons are trapped, the nearby metal or pair of metals whose spheres gain most s electrons in r²SCAN. Beside an H, those must also match the metals that hold the electrons in our DFT code. If that leaves no O or no metal, the most changed one is added, which is that within 4 Å whose 1s level the defect moves most, up or down. In, Ga and Zn count as bonded to O within 2.65, 2.35 and 2.5 Å, and to H within 2.45, 2.2 and 2.25, and H to O within 1.3.", "film's_making": "The film is modelled by 8 cubic, periodic and stoichiometric cells of 168 atoms, with no surface and no hydrogen of their own. A learned potential cooled each from a melt, at 10 K/ps from 1,900 to 700 K, at no pressure. r²SCAN relaxed the cells to zero pressure, though a cube keeps a shear stress of about 1 GPa, and aged them: it put a vacancy (neutral, and +2) or a proton at each O, or a hydride beside each metal atom, relaxed, undid that and relaxed again, and kept any form that was over 0.04 eV lower with no O–O or metal–metal bond. A wider search can still find lower ones. A sputtered or ALD film isn't made so, and its structure may differ.", "known_errors": "An initial-state shift can have the wrong sign beside a defect: in our first 450 or so defects, r²SCAN's hole added 0.4 to 1.0 eV at a hydroxyl, and took 0.3 to 1.0 eV from a metal with trapped electrons, 0.2 ± 0.1 from a hydride's metal and 0.1 ± 0.2 from an O beside a vacancy. Beside a charged defect that was alone, with no free carriers, the shifts would be roughly 0.2 eV higher for each positive charge and lower for each negative one, which can be 100% of them, and that isn't added. The few drawn atoms leave the zero of the shifts with a hole unsure by about 0.04 eV, or 8% of a shift of 0.5 eV. In five defects' cells, a cutoff of 600 eV or four k-points moved r²SCAN's shifts by at most 0.01 eV, or 2% of their mean size. Between gases, such shifts were within about 5% of those of PySCF with all electrons, though each metal had only two or three gases. No larger cell was tried, and no second code has repeated a film.", "lab_check": "Against hydroxyls' measured O 1s shifts in eight crystalline hydroxides and oxyhydroxides, r²SCAN's were 14% (0.16 eV) off on average, mostly too small, which passes our bar of 25%. LAK's and HSE06's were 12% off. In amorphous InGaZnO₄, ZnGa₂O₄ and ZnAl₂O₄, seven separations of O 1s from a metal's line, less the same in that metal's own oxide, were 92% (0.23 eV) off in r²SCAN, which misses that bar, though the sources themselves scatter by 0.1 to 0.3 eV. The shifts of metal–metal bonds in GaSe and InSe had the right sign and were 33% too small, but are too few for a test. No shift at a vacancy or a hydride was checked.", "series": "XPS shifts: oxygen vacancies in amorphous InGaZnO₄", "cell": {"name": "cell 6, site 119", "atoms_with_no_defect": "In24 Ga24 Zn24 O96", "side_Å": 12.75, "film's_density_g/cm³": 5.84}, "charge": "+2", "metals_about_the_vacant_site_in_the_perfect_film": "In2Zn", "atoms_within_4_Å_of_the_defect_or_described_below,_by_their_numbers_in_this_cell,_xyz_in_Å": "the vacant site: 0.00 0.00 0.00; Zn 51: -0.49 -2.08 -0.09; In 5: 0.24 0.47 2.18; O 99: -0.13 -1.55 1.81; O 122: -1.62 1.62 -0.78; In 17: 0.23 1.75 -1.67; O 118: 1.97 1.52 -0.52; O 75: 0.81 -2.04 -1.47; O 77: -2.34 -1.29 -0.69; O 130: -1.67 1.45 1.95; Ga 25: -2.98 0.45 -0.80; O 85: 1.24 2.21 2.12; Ga 47: -1.55 2.89 0.77; O 121: 0.05 3.41 0.03; O 111: 0.77 0.88 -3.45; Ga 37: 1.94 3.07 0.58; Ga 27: 1.46 -2.54 2.39; Ga 45: 2.75 -2.53 -0.81; O 112: 1.96 -3.25 0.71; O 114: 2.73 -1.19 2.53; O 150: 3.45 -1.02 -1.66", "atoms": [{"line": "O 1s of atom 118", "is": "the most changed O within 4 Å", "neighbours_(and_how_many_O_each_metal_has)": "Ga at 1.90 Å (5 O), In at 2.09 Å (6 O), In at 2.10 Å (5 O)", "from_the_defect_Å": 2.55, "in_the_perfect_film": "Ga at 1.86 Å (5 O), In at 2.02 Å (6 O), In at 2.11 Å (6 O)", "moved_from_there_Å": 0.33, "initial-state_shift_in_r²SCAN_eV": -0.04, "of_which_the_change_from_the_perfect_film_eV": 0.75, "shift_with_the_hole_eV": {"r²SCAN": -0.1, "LAK": -0.07, "HSE06": -0.1}}, {"line": "In 3d of atom 5", "is": "the most changed metal within 4 Å", "neighbours": "O at 2.00, 2.07, 2.09 and 2.16 Å; nearest metal Zn at 3.13 Å", "from_the_defect_Å": 2.24, "in_the_perfect_film": "O at 2.04, 2.07, 2.12, 2.20 and 2.33 Å; nearest metal Zn at 3.24 Å", "moved_from_there_Å": 0.23, "initial-state_shift_in_r²SCAN_eV": 0.45, "of_which_the_change_from_the_perfect_film_eV": 0.78, "shift_with_the_hole_eV": {"r²SCAN": 0.4, "LAK": 0.39, "HSE06": 0.48}}], "other_atoms_within_4_Å": {"columns": "the atom (and its neighbours), its distance from the defect in Å, its initial-state shift in r²SCAN, and the change in that from the perfect film, in eV", "rows": ["Zn 51 (4 O, was 5 O) 2.14 0.23 0.67", "O 99 (InGaZn, was In3GaZn) 2.39 0.75 0.65", "O 122 (InGa2) 2.42 0.16 0.43", "In 17 (5 O, was 6 O) 2.43 0.15 0.63", "O 75 (Ga2Zn) 2.64 -0.14 0.40", "O 77 (InGa2Zn) 2.76 0.47 0.15", "O 130 (InGaZn2) 2.95 0.14 0.14", "Ga 25 (4 O) 3.11 0.04 0.04", "O 85 (InGaZn) 3.30 -0.28 0.45", "Ga 47 (5 O) 3.37 0.01 0.11", "O 121 (In2Ga2) 3.41 0.01 0.18", "O 111 (In2Zn) 3.65 -0.17 0.24", "Ga 37 (5 O) 3.68 -0.28 0.26", "Ga 27 (5 O) 3.78 0.02 0.14", "Ga 45 (5 O) 3.82 0.19 0.09", "O 112 (InGa2) 3.86 -0.18 0.11", "O 114 (GaZn2) 3.90 -0.44 0.11", "O 150 (In2Ga2) 3.97 -0.07 0.01"]}, "initial-state_shifts_in_r²SCAN_of_the_cell's_95_O": {"mean_change_from_the_perfect_film_of_the_12_within_4_Å_eV": 0.3, "greatest_eV": {"here": 0.85, "at_the_same_sites_in_the_perfect_film": 0.78}, "number_over_+0.8_eV": {"here": 1, "at_the_same_sites_in_the_perfect_film": 0}}, "rough_addition_to_the_shifts_beside_the_defect_if_it_were_alone,_with_no_background_or_free_carriers,_as_a_point_charge_in_the_film's_calculated_static_permittivity_eV": 0.4, "mean_seconds_for_one_hole_on_16_vCPUs,_with_the_last_two_starting_from_r²SCAN's_orbitals": {"the start in PBEsol": 162, "r²SCAN": 290, "LAK": 350, "HSE06": 2070}, "run_times": ["r²SCAN ground state, with core levels and field gradients, in VASP, 2 runs (167 to 168 atoms): 497 to 706 s each on 16 vCPUs (AMD EPYC, Intel Xeon).", "single points with a core hole in r²SCAN, then LAK, then HSE06, in VASP, 2 runs (167 atoms): 2,869 to 2,875 s each on 16 vCPUs (AMD EPYC).", "LAK ground state, with core levels and field gradients, in VASP (167 atoms): 882 s on 16 vCPUs (AMD EPYC).", "HSE06 ground state, with core levels and field gradients, in VASP (167 atoms): 3,387 s on 16 vCPUs (AMD EPYC)."]}